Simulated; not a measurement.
{"formula": "WMoB", "space_group": "Fmmm", "property": "electric field gradients and quadrupole couplings", "method": {"name": "r²SCAN", "program": "dft", "known_error": "In our tests on 74 crystals, 83 quadrupole couplings of various elements lay typically 10% from the measured ones, and within 25% four times in five, though small ones can be far off."}, "notes": ["The gradients are for atoms at rest. Vzz is the tensor's principal value of largest size. A coupling is the size of eQVzz/h, for the isotope's tabulated quadrupole moment Q (Stone, IAEA, INDC(NDS)-0833, 2021).", "Spin–orbit coupling is left out, which can move the gradients at and beside W. In our tests it moved some heavy elements' by next to nothing, and Bi's in Bi₂Se₃ by over half.", "We haven't compared a gradient at W with measurement, so the known error doesn't cover it."], "caution": "Some of these results are doubtful; see the notes after them.", "values": {"sites": {"W": {"Vzz_1e21_V_per_m2": 10.2, "asymmetry": 0.77}, "Mo": {"Vzz_1e21_V_per_m2": -4.69, "asymmetry": 0.83, "isotope": "95Mo", "quadrupole_coupling_size_MHz": 2.49, "highest_NQR_line_MHz": 0.677}, "B": {"Vzz_1e21_V_per_m2": 1.19, "asymmetry": 0.09, "Vzz_axis": "along a (towards a neighbouring B)", "isotope": "11B", "quadrupole_coupling_size_MHz": 1.16, "highest_NQR_line_MHz": 0.582}}}, "structure": {"cell": {"a": 4.754, "b": 7.811, "c": 7.89}, "sites": [["W", "8i", 0, 0, 0.1693], ["Mo", "8h", 0, 0.3293, 0], ["B", "8f", 0.25, 0.25, 0.25]], "relaxed_in": "r²SCAN", "starting_structure": "a calculated one from the Materials Project"}, "ground_state": {"method": "r²SCAN", "program": "dft", "energy_above_hull_meV_per_atom": 49, "magnetic_order": "none"}, "notes_on_the_results": {"notes": ["By Löwdin's projections, B's p orbital along the axis of Vzz holds 0.74 electrons, and the two across it 0.97 each on average. These counts move charge from anions to cations, so they compare only between sites with like neighbours, and to about 0.03 electron. In our tests such counts followed large changes of a gradient, but not always those of about 10%.", "At W and Mo, a coarser mesh of k-points may change the gradient by up to a quarter, or by 0.04 × 10²¹ V/m² where it is small.", "Where the asymmetry is near 1, Vzz's sign and axis say little."]}, "run_times": {"this_property": ["r²SCAN single point with electric field gradients, 2 runs (6 atoms): 7 s (14×14×14 k-mesh) and 10 s (5,324 k-points) on 16 vCPUs (AMD EPYC).", "r²SCAN single point (6 atoms, 1,215 k-points): 17 s on 4 vCPUs (AMD EPYC).", "Together these used 5.7 vCPU-minutes."]}}